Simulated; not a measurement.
{"formula": "CaAg6Cl8", "space_group": "P-3", "property": "effective masses", "method": {"name": "r²SCAN+rVV10 without spin–orbit coupling or phonons, as the bare bands' conductivity masses, averaged over each edge's carriers at 300 K", "program": "The DFT code and BoltzTraP2 26.3.1", "known_error": "We have no test on bands as narrow as its holes', whose masses depend strongly on the functional, and whose real carriers often hop as small polarons, while in our tests the electrons' masses of 12 semiconductors were 8% off HSE06's."}, "notes": ["A carrier's mass is the harmonic mean over directions.", "The distance to the next band is the least at one k-point, among the states within 0.1 eV of the edge.", "Spin–orbit coupling splits a degenerate valence top, and can make the holes' density-of-states mass lighter.", "Coordinates of k are in the reciprocal axes of the conventional cell.", "The remaining notes are on the crystal's structure and ground state.", "r²SCAN+rVV10 puts Cu's and Ag's filled d levels too high, so such a compound's gap is typically 1 to 2 eV too narrow, and can close."], "caution": "The crystal's structure or ground state is in some doubt; see the notes after the results.", "values": {"electron_mass_mₑ": 0.34, "electron_masses_by_direction_mₑ": {"in the ab plane": 0.29, "along c": 0.5}, "electron_density_of_states_mass_mₑ": 0.34, "effective_density_of_conduction_states_at_300_K_per_cm3": 5e+18, "conduction_bottom_at": "Γ", "distance_to_the_next_conduction_band_eV": 1.74, "hole_mass_mₑ": 3.5, "hole_masses_by_direction_mₑ": {"in the ab plane": 3.7, "along c": 3.2}, "hole_density_of_states_mass_mₑ": 7.3, "effective_density_of_valence_states_at_300_K_per_cm3": 5e+20, "valence_top_at": "near k = (0, 0, 0.39)", "distance_to_the_next_valence_band_eV": 0.0}, "structure": {"cell": {"a": 8.455, "c": 5.451}, "sites": [["Ag", "6g", -0.0012, 0.4243, 0.2495], ["Ca", "1a", 0, 0, 0], ["Cl", "2d", "1/3", "2/3", 0.2568], ["Cl", "6g", 0.09, 0.315, 0.7486]], "relaxed_in": "r²SCAN+rVV10", "starting_structure": "a calculated one from the Alexandria database"}, "ground_state": {"method": "r²SCAN+rVV10", "program": "dft", "energy_above_hull_meV_per_atom": 51, "magnetic_order": "none"}, "notes_on_the_results": {"notes": ["Two bands meet at the valence top, to within 5 meV.", "The remaining notes are on the crystal's structure and ground state.", "The crystal's relaxation moved far from the starting structure."]}, "run_times": {"this_property": ["r²SCAN+rVV10 single point with band energies, 6 runs (15 atoms, 36 k-points): from 6 s (bands at 61 k-points) to 63 s (bands at 262 k-points) on 16 vCPUs, summing to 2.7 min.", "BoltzTraP2, band interpolation and Boltzmann transport (15 atoms, 7 bands, 552 irreducible k-points): 20 s on 4 vCPUs (AMD EPYC).", "Together these used 45 vCPU-minutes."]}}